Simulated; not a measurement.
{"material": "amorphous Si₅₀Ca₂₃La₂₀Al₇ oxynitride with 37% N", "family": "silicate glasses and oxynitrides", "design": {"base": "Si", "second": "Al", "second_percent": 7, "third": "La", "third_percent": 20, "fourth": "Ca", "fourth_percent": 23, "nitrogen": 37}, "nominal_atomic_percent": {"Al": 2.94, "Ca": 9.66, "La": 8.4, "N": 21.45, "O": 36.53, "Si": 21.01}, "method": "One cell of this glass, which learned potentials quenched from the melt and DFT then relaxed. One cell's values scatter about the glass's. Springs kept the hot anions from pairing. So fast a quench leaves more disorder than a real glass has, and the composition may really crystallise or unmix. VASP then calculated the cells in r²SCAN+rVV10 at one k-point, without spin. A cell counts as relaxed if no force is over 0.15 eV/Å. A learned potential proposes how the ions follow a strain or a field, and directions in which it slides are pinned. That can leave one cell's modulus a fifth too high. The moduli are Voigt's averages, an upper bound. Neighbours are counted within 1.32 times the cation's usual distance to its three nearest anions, and their means are over the cations. The mean bond length averages each kind of bond's median. The formation energy is from the elements' crystals and molecules, whose runs had their own cutoff and k-meshes, with no correction. The electrons' responses are plain r²SCAN's. The spectrum is of independent electrons on a finer mesh, with the empty bands raised by HSE06's shift. Tauc's line is fitted where α is 30,000 to 200,000 per cm, and no gap is given where it ends well below the cells' lowest transitions. The index is at 633 nm, from ε∞ in a finite field, with that spectrum's dispersion.", "check_against_measurements": {"summary": "Against measurements on dense films and bulk glasses of oxides and oxynitrides, this method's mean error, and its root-mean-square error in a change, were: density 1% low and 5% (45 cases); Young's modulus 18% low and 21% (29 cases); index 1% high and 3% (34 cases); dielectric constant κ 3% low and 37% (76 cases); Tauc gap 13% low and 23% (31 cases, and 1 with no value). Over amorphous materials of all sorts, they were 1% high and 2% for 50 bond lengths, and 1% high and 13% for 53 coordination numbers. No formation energy or thermal conductivity was compared.", "properties": {"density": {"bar": "met", "least_change_taken_as_resolved": "12%"}, "Young's modulus": {"bar": "missed, with an error in a change of 21% (23% among films), against a bar of 11% and 64% for predicting no change", "least_change_taken_as_resolved": "26%"}, "refractive index": {"bar": "missed, with an error in a change of 4.1% among films, against a bar of 3.5% and 19% for predicting no change", "least_change_taken_as_resolved": "7%"}, "dielectric constant κ": {"bar": "missed, with an error in a change of 37% (45% among films), against a bar of 15% and 90% for predicting no change", "least_change_taken_as_resolved": "45%"}, "Tauc gap": {"bar": "missed, with an error in a change of 23%, against a bar of 9% and 39% for predicting no change", "least_change_taken_as_resolved": "26%"}, "mean bond length": {"bar": "missed, with an error in a change of 2.7% among films, against a bar of 2% and 22% for predicting no change", "least_change_taken_as_resolved": "4%"}, "mean coordination number": {"bar": "missed, with an error in a change of 13% (15% among films), against a bar of 10% and 69% for predicting no change", "least_change_taken_as_resolved": "17%"}}}, "atoms_in_the_cell": {"Al": 3, "Ca": 9, "La": 8, "N": 21, "O": 36, "Si": 21}, "density_g_per_cm3": 3.716, "youngs_modulus_gpa": 90.308, "mean_coordination": 5.024, "mean_bond_length_angstrom": 2.119, "formation_energy_ev_per_atom": -2.54, "bulk_modulus_gpa": 83.255, "shear_modulus_gpa": 34.228, "failures": [], "structure_from_the_learned_potential": {"cubic_cell_side_angstrom": 11.047, "positions_angstrom": {"Al": [[1.398, 2.503, 9.629], [1.567, 10.001, 9.04], [2.493, 7.244, 10.788]], "Ca": [[5.839, 3.773, 6.498], [1.4, 10.846, 3.796], [6.443, 0.723, 4.599], [3.786, 4.098, 0.621], [3.933, 0.848, 7.58], [10.884, 8.805, 1.489], [7.1, 3.17, 2.732], [9.385, 5.65, 3.104], [7.905, 8.6, 3.414]], "La": [[1.513, 4.389, 5.234], [9.647, 7.527, 7.522], [3.843, 7.839, 3.681], [8.144, 6.623, 10.971], [10.067, 1.156, 1.501], [9.484, 3.634, 8.418], [2.679, 7.281, 7.282], [6.065, 0.479, 10.792]], "N": [[8.246, 10.098, 5.268], [8.753, 1.579, 4.142], [8.193, 10.85, 8.251], [3.145, 4.934, 6.939], [10.844, 0.258, 5.834], [3.337, 1.613, 2.903], [6.149, 0.088, 6.691], [8.014, 4.205, 4.715], [5.691, 6.21, 0.006], [10.854, 9.78, 8.414], [0.414, 8.516, 5.965], [5.005, 7.443, 8.527], [7.904, 2.398, 6.793], [7.598, 4.001, 9.954], [3.066, 2.684, 8.96], [5.148, 4.516, 8.825], [6.097, 1.874, 8.747], [7.271, 8.346, 7.141], [1.803, 2.281, 0.671], [2.728, 8.67, 9.671], [2.555, 3.961, 3.142]], "O": [[3.637, 10.078, 3.344], [4.716, 7.963, 5.901], [10.993, 6.191, 4.48], [8.848, 8.497, 9.604], [0.854, 6.69, 11.027], [1.832, 2.097, 5.97], [9.101, 7.506, 1.813], [0.277, 1.974, 8.157], [1.177, 10.716, 1.388], [1.753, 0.451, 9.943], [5.379, 2.744, 11.036], [0.827, 4.239, 9.658], [5.082, 3.921, 2.501], [6.354, 5.963, 6.309], [0.579, 1.981, 3.119], [5.777, 0.371, 2.386], [9.633, 10.653, 10.8], [1.207, 8.387, 3.297], [5.284, 8.839, 10.926], [7.831, 1.96, 0.919], [3.707, 0.097, 0.786], [4.939, 2.688, 4.788], [3.28, 5.876, 9.919], [8.236, 6.869, 4.661], [9.889, 2.793, 10.723], [2.268, 6.809, 5.02], [3.511, 7.361, 1.203], [8.821, 5.455, 6.944], [4.734, 10.388, 9.025], [5.881, 7.842, 2.292], [10.037, 10.395, 3.265], [10.377, 2.993, 5.926], [9.799, 5.789, 9.619], [2.009, 10.307, 7.301], [0.765, 6.546, 8.343], [8.545, 4.436, 1.399]], "Si": [[7.142, 1.128, 7.658], [4.081, 3.111, 3.464], [8.739, 2.777, 5.357], [0.811, 7.546, 4.633], [2.145, 0.596, 0.475], [5.895, 7.49, 6.927], [5.151, 7.53, 0.894], [0.373, 5.778, 9.716], [1.915, 2.53, 2.406], [4.174, 0.234, 2.4], [7.885, 5.646, 5.622], [4.441, 8.904, 9.478], [6.083, 3.294, 9.665], [8.442, 3.317, 0.194], [0.424, 9.984, 6.788], [4.931, 6.047, 9.563], [9.44, 0.058, 4.655], [7.427, 9.972, 6.785], [9.349, 10.051, 9.315], [3.5, 4.095, 8.302], [0.37, 1.771, 6.52]]}}, "structure_relaxed_by_dft": {"cubic_cell_side_angstrom": 11.042, "positions_angstrom": {"Al": [[1.41, 2.493, 9.604], [1.564, 9.992, 9.042], [2.489, 7.235, 10.789]], "Ca": [[5.843, 3.757, 6.488], [1.387, 10.851, 3.792], [6.449, 0.708, 4.587], [3.78, 4.111, 0.617], [3.938, 0.85, 7.564], [10.87, 8.803, 1.503], [7.086, 3.17, 2.76], [9.394, 5.645, 3.122], [7.898, 8.59, 3.43]], "La": [[1.533, 4.374, 5.23], [9.636, 7.52, 7.518], [3.844, 7.83, 3.673], [8.151, 6.604, 10.992], [10.059, 1.162, 1.506], [9.47, 3.616, 8.426], [2.679, 7.281, 7.284], [6.057, 0.492, 10.796]], "N": [[8.245, 10.091, 5.27], [8.754, 1.585, 4.143], [8.173, 10.831, 8.259], [3.157, 4.939, 6.912], [10.829, 0.256, 5.839], [3.351, 1.622, 2.893], [6.148, 0.095, 6.687], [7.999, 4.202, 4.729], [5.694, 6.212, 11.029], [10.837, 9.779, 8.421], [0.395, 8.498, 5.979], [4.997, 7.458, 8.505], [7.904, 2.402, 6.799], [7.588, 4.009, 9.971], [3.073, 2.678, 8.925], [5.151, 4.521, 8.803], [6.115, 1.881, 8.751], [7.278, 8.336, 7.12], [1.8, 2.281, 0.661], [2.725, 8.672, 9.675], [2.57, 3.97, 3.117]], "O": [[3.629, 10.076, 3.347], [4.725, 7.971, 5.875], [10.995, 6.17, 4.497], [8.841, 8.479, 9.602], [0.854, 6.667, 11.011], [1.84, 2.079, 5.958], [9.101, 7.496, 1.833], [0.277, 1.967, 8.152], [1.165, 10.724, 1.393], [1.746, 0.458, 9.926], [5.353, 2.744, 11.021], [0.817, 4.218, 9.64], [5.093, 3.951, 2.472], [6.346, 5.953, 6.319], [0.585, 1.997, 3.124], [5.779, 0.356, 2.37], [9.58, 10.641, 10.821], [1.189, 8.392, 3.31], [5.282, 8.847, 10.924], [7.808, 1.968, 0.942], [3.691, 0.093, 0.782], [4.986, 2.698, 4.743], [3.282, 5.887, 9.902], [8.247, 6.864, 4.674], [9.874, 2.782, 10.73], [2.276, 6.815, 5.02], [3.522, 7.347, 1.201], [8.816, 5.446, 6.959], [4.729, 10.398, 9.014], [5.893, 7.832, 2.29], [10.036, 10.395, 3.266], [10.376, 2.998, 5.939], [9.788, 5.775, 9.601], [2.006, 10.285, 7.298], [0.764, 6.525, 8.321], [8.558, 4.429, 1.426]], "Si": [[7.145, 1.126, 7.66], [4.094, 3.121, 3.433], [8.737, 2.779, 5.361], [0.81, 7.54, 4.647], [2.132, 0.603, 0.467], [5.892, 7.491, 6.918], [5.16, 7.524, 0.888], [0.37, 5.76, 9.702], [1.922, 2.536, 2.396], [4.17, 0.23, 2.394], [7.877, 5.638, 5.633], [4.435, 8.915, 9.472], [6.077, 3.306, 9.66], [8.429, 3.321, 0.211], [0.414, 9.97, 6.793], [4.935, 6.05, 9.54], [9.431, 0.063, 4.659], [7.417, 9.963, 6.783], [9.331, 10.043, 9.319], [3.501, 4.095, 8.277], [0.373, 1.761, 6.515]]}}, "run_times": ["melt and quench on the learned potential PET-MAD-S 1.6 (with VASP's single points, to correct its pressure), 6 runs (98 to 102 atoms): 6,289 to 9,777 s each on 4 vCPUs (AMD EPYC).", "r²SCAN+rVV10 relaxation in VASP, 6 runs (98 to 102 atoms): 465 to 2,640 s each on 16 vCPUs (AMD EPYC).", "r²SCAN response to a field in VASP, 4 runs (98 to 102 atoms): 1,716 to 4,133 s each on 16 vCPUs (AMD EPYC).", "r²SCAN+rVV10 force constants in VASP, 4 runs (98 to 102 atoms): 547 to 2,097 s each on 16 vCPUs (AMD EPYC, Intel Xeon).", "r²SCAN+rVV10 elastic constants in VASP, 6 runs (98 to 102 atoms): 913 to 1,503 s each on 16 vCPUs (AMD EPYC, Intel Xeon).", "HSE06 levels in VASP, 4 runs (98 to 102 atoms): 241 to 409 s each on 16 vCPUs (AMD EPYC).", "r²SCAN optical spectrum in VASP, 4 runs (98 to 102 atoms): 851 to 1,090 s each on 16 vCPUs (AMD EPYC)."]}